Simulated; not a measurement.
{"material": "amorphous Nb₅₁Zn₂₆Ti₂₃ oxide", "family": "optical oxide films and glasses", "design": {"base": "Nb", "second": "Zn", "second_percent": 26, "third": "Ti", "third_percent": 23, "fourth": null, "fourth_percent": 0}, "nominal_atomic_percent": {"Nb": 17.03, "O": 66.61, "Ti": 7.68, "Zn": 8.68}, "method": "One cell of this glass, which learned potentials quenched from the melt and DFT then relaxed. One cell's values scatter about the glass's. Springs kept the hot anions from pairing. So fast a quench leaves more disorder than a real glass has, and the composition may really crystallise or unmix. VASP then calculated the cells in r²SCAN+rVV10 at one k-point, without spin. A cell counts as relaxed if no force is over 0.15 eV/Å. A learned potential proposes how the ions follow a strain or a field, and directions in which it slides are pinned. That can leave one cell's modulus a fifth too high. The moduli are Voigt's averages, an upper bound. Neighbours are counted within 1.32 times the cation's usual distance to its three nearest anions, and their means are over the cations. The mean bond length averages each kind of bond's median. The formation energy is from the elements' crystals and molecules, whose runs had their own cutoff and k-meshes, with no correction. The electrons' responses are plain r²SCAN's. The spectrum is of independent electrons on a finer mesh, with the empty bands raised by HSE06's shift. Tauc's line is fitted where α is 30,000 to 200,000 per cm, and no gap is given where it ends well below the cells' lowest transitions. The index is at 633 nm, from ε∞ in a finite field, with that spectrum's dispersion.", "check_against_measurements": {"summary": "Against measurements on dense films and bulk glasses of oxides and oxynitrides, this method's mean error, and its root-mean-square error in a change, were: density 1% low and 5% (45 cases); Young's modulus 18% low and 21% (29 cases); index 1% high and 3% (34 cases); dielectric constant κ 3% low and 37% (76 cases); Tauc gap 13% low and 23% (31 cases, and 1 with no value). Over amorphous materials of all sorts, they were 1% high and 2% for 50 bond lengths, and 1% high and 13% for 53 coordination numbers. No formation energy or thermal conductivity was compared.", "properties": {"density": {"bar": "met", "least_change_taken_as_resolved": "12%"}, "Young's modulus": {"bar": "missed, with an error in a change of 21% (23% among films), against a bar of 11% and 64% for predicting no change", "least_change_taken_as_resolved": "26%"}, "refractive index": {"bar": "missed, with an error in a change of 4.1% among films, against a bar of 3.5% and 19% for predicting no change", "least_change_taken_as_resolved": "7%"}, "dielectric constant κ": {"bar": "missed, with an error in a change of 37% (45% among films), against a bar of 15% and 90% for predicting no change", "least_change_taken_as_resolved": "57%"}, "Tauc gap": {"bar": "missed, with an error in a change of 23%, against a bar of 9% and 39% for predicting no change", "least_change_taken_as_resolved": "26%"}, "mean bond length": {"bar": "missed, with an error in a change of 2.7% among films, against a bar of 2% and 22% for predicting no change", "least_change_taken_as_resolved": "4%"}, "mean coordination number": {"bar": "missed, with an error in a change of 13% (15% among films), against a bar of 10% and 69% for predicting no change", "least_change_taken_as_resolved": "17%"}}}, "atoms_in_the_cell": {"Nb": 16, "O": 65, "Ti": 8, "Zn": 9}, "density_g_per_cm3": 4.662, "youngs_modulus_gpa": 98.811, "mean_coordination": 5.333, "mean_bond_length_angstrom": 1.96, "formation_energy_ev_per_atom": -2.739, "static_dielectric_constant": 25.236, "refractive_index": 2.228, "tauc_gap_ev": 4.25, "bulk_modulus_gpa": 80.074, "shear_modulus_gpa": 38.171, "electronic_dielectric_constant": 4.711, "hse06_gap_between_levels_at_gamma_ev": 4.234, "failures": [], "structure_from_the_learned_potential": {"cubic_cell_side_angstrom": 10.782, "positions_angstrom": {"Nb": [[8.605, 7.679, 6.855], [2.278, 0.96, 7.861], [8.135, 2.344, 0.029], [1.502, 2.457, 4.863], [5.33, 5.544, 8.176], [10.366, 4.393, 1.1], [10.002, 0.762, 2.691], [8.994, 4.486, 7.81], [0.012, 8.342, 4.479], [7.683, 8.176, 3.797], [1.047, 6.088, 9.125], [3.982, 5.401, 0.771], [4.692, 2.809, 5.104], [5.3, 2.067, 8.204], [7.158, 4.61, 2.569], [5.548, 8.096, 10.372]], "O": [[1.757, 8.752, 0.575], [2.546, 6.004, 1.814], [9.21, 5.563, 6.253], [5.253, 6.001, 10.117], [0.774, 8.042, 9.048], [8.698, 8.591, 2.263], [10.274, 10.403, 1.091], [8.797, 3.826, 9.87], [1.012, 7.901, 2.961], [8.82, 1.021, 9.764], [5.35, 5.062, 1.899], [0.12, 4.702, 8.26], [9.461, 6.919, 4.005], [8.444, 5.225, 1.375], [4.525, 3.916, 8.555], [2.435, 1.046, 0.916], [6.594, 9.692, 3.462], [3.788, 1.686, 6.85], [4.559, 5.838, 6.512], [4.767, 9.354, 5.675], [8.884, 8.994, 5.079], [8.225, 4.184, 4.058], [0.036, 4.768, 2.781], [6.77, 6.585, 3.313], [3.31, 1.74, 4.079], [0.699, 1.842, 3.22], [2.585, 5.651, 9.895], [2.093, 6.7, 7.417], [9.625, 2.549, 1.35], [2.828, 3.82, 5.326], [3.728, 3.537, 0.437], [8.861, 6.653, 8.46], [5.968, 2.861, 6.599], [7.027, 2.897, 1.753], [6.045, 1.677, 4.339], [8.598, 1.222, 3.857], [6.059, 0.361, 7.901], [7.107, 7.313, 5.744], [10.583, 6.018, 10.708], [4.425, 9.62, 10.172], [3.785, 1.31, 9.362], [2.623, 9.816, 7.719], [4.3, 7.564, 0.977], [10.525, 8.167, 6.593], [6.803, 9.892, 10.41], [1.25, 1.192, 6.243], [8.713, 2.931, 6.948], [5.401, 4.274, 4.303], [1.788, 8.816, 5.405], [0.098, 3.576, 5.209], [7.824, 9.144, 7.622], [1.622, 2.4, 8.821], [3.291, 9.462, 2.91], [3.721, 7.048, 4.266], [6.346, 2.153, 9.9], [7.039, 4.963, 7.958], [5.244, 0.704, 1.827], [1.073, 3.591, 0.371], [9.363, 8.842, 10.122], [7.241, 7.675, 0.373], [8.02, 0.474, 1.523], [10.696, 10.164, 3.76], [5.536, 7.72, 8.458], [1.076, 10.74, 9.429], [0.859, 6.232, 5.012]], "Ti": [[3.517, 8.796, 4.631], [1.513, 8.403, 7.313], [2.438, 2.472, 10.568], [8.326, 9.489, 0.712], [6.682, 0.686, 2.899], [2.556, 7.878, 1.979], [10.217, 5.282, 4.592], [0.295, 9.488, 10.425]], "Zn": [[5.493, 6.238, 4.816], [2.69, 5.805, 5.602], [7.999, 2.588, 5.176], [8.764, 6.781, 10.406], [7.78, 10.631, 8.763], [3.419, 0.617, 2.531], [5.404, 0.516, 10.708], [2.764, 10.281, 10.565], [5.729, 9.274, 7.257]]}}, "structure_relaxed_by_dft": {"cubic_cell_side_angstrom": 10.76, "positions_angstrom": {"Nb": [[8.604, 7.607, 6.776], [2.221, 0.975, 7.838], [8.112, 2.291, 0.024], [1.491, 2.445, 4.825], [5.327, 5.519, 8.193], [10.333, 4.41, 1.071], [9.984, 0.842, 2.609], [8.997, 4.489, 7.891], [10.75, 8.454, 4.439], [7.64, 8.22, 3.769], [1.068, 6.114, 9.125], [3.954, 5.353, 0.785], [4.681, 2.753, 5.096], [5.268, 2.068, 8.19], [7.129, 4.602, 2.608], [5.535, 8.047, 10.384]], "O": [[1.744, 8.707, 0.542], [2.523, 5.97, 1.84], [9.21, 5.539, 6.28], [5.273, 5.962, 10.146], [0.72, 8.05, 8.998], [8.812, 8.543, 2.3], [10.28, 10.387, 1.089], [8.865, 3.814, 9.894], [0.987, 7.905, 2.965], [8.799, 1.033, 9.679], [5.319, 5.004, 1.922], [0.169, 4.733, 8.257], [9.427, 6.974, 4.121], [8.365, 5.165, 1.339], [4.508, 3.893, 8.594], [2.364, 1.0, 0.893], [6.648, 9.729, 3.224], [3.744, 1.701, 6.845], [4.557, 5.784, 6.517], [4.818, 9.331, 5.634], [8.772, 9.067, 5.071], [8.249, 4.241, 4.058], [10.746, 4.84, 2.753], [6.766, 6.574, 3.281], [3.206, 1.702, 4.06], [0.706, 1.891, 3.136], [2.622, 5.675, 9.894], [2.114, 6.735, 7.421], [9.62, 2.553, 1.35], [2.766, 3.799, 5.302], [3.722, 3.485, 0.468], [8.846, 6.63, 8.455], [5.924, 2.827, 6.594], [7.014, 2.8, 1.878], [5.823, 1.52, 4.289], [8.591, 1.295, 3.798], [6.037, 0.344, 7.96], [7.071, 7.285, 5.692], [10.569, 6.056, 10.694], [4.4, 9.543, 10.133], [3.754, 1.283, 9.351], [2.622, 9.814, 7.717], [4.278, 7.523, 1.01], [10.493, 8.206, 6.533], [6.773, 9.839, 10.424], [1.2, 1.2, 6.223], [8.796, 2.917, 7.028], [5.418, 4.213, 4.295], [1.787, 8.84, 5.381], [10.71, 3.487, 5.112], [7.806, 9.038, 7.618], [1.597, 2.408, 8.819], [3.291, 9.419, 2.886], [3.725, 7.03, 4.266], [6.345, 2.181, 9.911], [7.034, 4.916, 7.989], [5.181, 0.75, 1.739], [1.085, 3.619, 0.389], [9.296, 8.821, 10.131], [7.221, 7.654, 0.472], [8.05, 0.52, 1.44], [10.676, 10.232, 3.776], [5.52, 7.661, 8.461], [1.026, 10.714, 9.386], [0.902, 6.167, 5.028]], "Ti": [[3.526, 8.778, 4.618], [1.504, 8.418, 7.282], [2.418, 2.45, 10.565], [8.29, 9.441, 0.783], [6.626, 0.853, 2.782], [2.54, 7.844, 1.969], [10.211, 5.321, 4.583], [0.261, 9.454, 10.396]], "Zn": [[5.502, 6.194, 4.808], [2.712, 5.789, 5.621], [8.702, 2.677, 5.142], [8.707, 6.759, 10.395], [7.777, 10.515, 8.768], [3.377, 0.599, 2.503], [5.355, 0.486, 10.611], [2.732, 10.234, 10.466], [5.726, 9.229, 7.256]]}}, "run_times": ["melt and quench on the learned potential PET-MAD-S 1.6 (with VASP's single points, to correct its pressure), 6 runs (96 to 102 atoms): 4,093 to 4,752 s each on 4 vCPUs (Intel Xeon).", "r²SCAN+rVV10 relaxation in VASP, 6 runs (96 to 102 atoms): 747 to 12,397 s each on 16 vCPUs (AMD EPYC, Intel Xeon).", "r²SCAN response to a field in VASP, 3 runs (96 to 102 atoms): 1,366 to 3,335 s each on 16 vCPUs (AMD EPYC, Intel Xeon).", "r²SCAN response to a field in VASP (again, by damped steps, as the Born charges had missed their sum rule), 2 runs (96 to 102 atoms): 2,680 to 4,712 s each on 16 vCPUs (Intel Xeon).", "r²SCAN+rVV10 force constants in VASP, 3 runs (96 to 102 atoms): 1,587 to 1,990 s each on 16 vCPUs (Intel Xeon).", "r²SCAN+rVV10 elastic constants in VASP, 5 runs (96 to 102 atoms): 1,720 to 3,440 s each on 16 vCPUs (AMD EPYC, Intel Xeon).", "HSE06 levels in VASP, 3 runs (96 to 102 atoms): 224 to 363 s each on 16 vCPUs (AMD EPYC, Intel Xeon).", "r²SCAN optical spectrum in VASP, 3 runs (96 to 102 atoms): 752 to 1,202 s each on 16 vCPUs (AMD EPYC, Intel Xeon)."]}